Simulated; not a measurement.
{"formula": "C14H15N5O6", "space_group": "Pc", "property": "spin–orbit splittings at the band edges", "method": {"name": "r²SCAN with spin–orbit coupling", "program": "dft", "known_error": "In our tests on 11 semiconductors with no atom heavier than tellurium, r²SCAN's split-off energies were typically 5% under the measured ones (in Carrier and Wei, arXiv:cond-mat/0403409), while its gaps are usually too narrow, and its spin splittings have had only one test against measurement (Sakano et al., arXiv:1205.3005)."}, "notes": ["The bands, and so the gap, were made self-consistent with spin–orbit coupling, with no atom moved.", "Coordinates of k are in the reciprocal axes of the conventional cell."], "caution": "The crystal's structure or ground state is in some doubt; see the notes after the results.", "values": {"r²SCAN_gap_without_the_coupling_eV": 1.87, "r²SCAN_gap_with_the_coupling_eV": 1.87, "valence_top_at": "near k = (0.33, 0.5, 0)", "conduction_bottom_at": "Γ", "valence_spin_splitting_meV": 0, "valence_spin_splitting_coefficient_α_eV_Å": "under 0.05", "conduction_spin_splitting_meV": 0, "conduction_spin_splitting_coefficient_α_eV_Å": "under 0.05"}, "structure": {"cell": {"a": 15.222, "b": 6.347, "c": 8.165, "beta": 106.33}, "sites": [["C", "2a", 0, 0.0217, 0], ["C", "2a", 0.0244, 0.3609, 0.8891], ["C", "2a", 0.0521, 0.153, 0.9287], ["C", "2a", 0.0823, 0.5133, 0.8256], ["C", "2a", 0.3055, 0.399, 0.1358], ["C", "2a", 0.3079, 0.1832, 0.1387], ["C", "2a", 0.3693, 0.4596, 0.0496], ["C", "2a", 0.4063, 0.2757, 0.0069], ["C", "2a", 0.476, 0.2438, 0.9238], ["C", "2a", 0.6006, 0.1714, 0.3107], ["C", "2a", 0.6195, 0.1917, 0.7685], ["C", "2a", 0.6872, 0.0599, 0.7087], ["C", "2a", 0.9207, 0.1004, 0.0296], ["C", "2a", 0.9425, 0.4229, 0.9191], ["H", "2a", 0.0211, 0.1392, 0.5345], ["H", "2a", 0.043, 0.3525, 0.2606], ["H", "2a", 0.114, 0.0949, 0.9029], ["H", "2a", 0.1156, 0.437, 0.739], ["H", "2a", 0.1371, 0.4237, 0.4314], ["H", "2a", 0.2636, 0.4977, 0.1901], ["H", "2a", 0.3866, 0.3819, 0.5219], ["H", "2a", 0.5051, 0.3848, 0.8837], ["H", "2a", 0.5755, 0.2795, 0.6609], ["H", "2a", 0.6542, 0.3028, 0.8689], ["H", "2a", 0.7059, 0.2721, 0.1987], ["H", "2a", 0.7534, 0.4071, 0.6151], ["H", "2a", 0.8041, 0.3968, 0.0567], ["H", "2a", 0.8783, 0.0047, 0.0874], ["H", "2a", 0.9161, 0.4188, 0.3862], ["O", "2a", 0.2079, 0.116, 0.2883], ["O", "2a", 0.2668, 0.1502, 0.6856], ["O", "2a", 0.3682, 0.105, 0.0609], ["O", "2a", 0.571, 0.3355, 0.349], ["O", "2a", 0.7444, 0.1246, 0.6419], ["O", "2a", 0.7509, 0.4408, 0.0981], ["N", "2a", 0.2582, 0.0404, 0.208], ["N", "2a", 0.502, 0.0538, 0.9044], ["N", "2a", 0.5691, 0.9702, 0.3306], ["N", "2a", 0.672, 0.1458, 0.2387], ["N", "2a", 0.8922, 0.2977, 0.9885]], "relaxed_in": "r²SCAN+rVV10", "starting_structure": "a measured one from the Crystallography Open Database"}, "ground_state": {"method": "r²SCAN+rVV10", "program": "dft", "energy_above_hull_meV_per_atom": 324, "magnetic_order": "none"}, "notes_on_the_results": {"notes": ["Without the coupling, neither edge is a threefold level that lies clear of the other bands, so no split-off energy is given.", "Spins at the valence edge: the band's two branches lie within 1 meV of each other. Near the zone-boundary point k = (0.5, 0.5, 0) they have no splitting that is linear in k, or one with a coefficient under 0.05 eV Å.", "Spins at the conduction edge: the band's two branches lie within 1 meV of each other. Near Γ they have no splitting that is linear in k, or one with a coefficient under 0.05 eV Å.", "The remaining notes are on the crystal's structure and ground state.", "Its volume ends 5% smaller than in the measured structure from which it began. The calculation leaves out thermal and zero-point expansion.", "In our tests on crystals of molecules, so narrow a gap in r²SCAN+rVV10 was typically 25 to 40% narrower than HSE06's, which may itself be too narrow."]}, "run_times": {"this_property": ["r²SCAN single point, 2 runs (80 atoms): 12 s (12 k-points) and 58 s (60 k-points) on 16 vCPUs (Intel Xeon).", "r²SCAN single point with band energies, 2 runs (80 atoms, 12 k-points): 29 s (bands at 16 k-points) and 52 s (bands at 43 k-points) on 16 vCPUs (Intel Xeon).", "r²SCAN+SOC single point with band energies (80 atoms, 12 k-points, with a search for the band edges over many further k-points): 5.8 min on 16 vCPUs (Intel Xeon).", "Together these used 2.2 vCPU-hours."]}}